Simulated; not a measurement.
{"reaction": "[SiO(OH)₃]⁻ + C₄H₆O₅ ⇌ [Si(C₄H₄O₅)(OH)₃]⁻ + H₂O", "what": "Exchange of hydroxide, oxide or water for C₄H₆O₅, to give Si(IV) with 1 × L-malate, at a net charge of −1", "ligand": {"name": "L-malate", "as_a_neutral_molecule": "C₄H₆O₅", "SMILES_without_its_movable_protons,_and_with_its_donors_numbered": "[O-:1][C@@H](CC([O-:4])=[O:5])C([O-:2])=[O:3]"}, "about": "An equilibrium in water at 25 °C and infinite dilution, of the sort that decides what wet etches, cleans and polishes dissolve and keep in solution. A complex here has one central atom, and is given in its lowest form found, with whatever number of bound waters that has. Ions and ligands are crossed to fill series, so many of these species would really precipitate, polymerise or react further, or form too slowly to be seen, and none of that is considered.", "series": ["Exchange of hydroxide, oxide or water for C₄H₆O₅, to give M(IV) with 1 × L-malate, at a net charge of −1", "Exchange of hydroxide, oxide or water for L, with a charge of 0, to give Si(IV) with 1 × L, at a net charge of −1", "Exchange of hydroxide, oxide or water for C₄H₆O₅, to give Si(IV) with n × L-malate, at a net charge of −1", "Exchange of hydroxide, oxide or water for C₄H₆O₅, to give Si(IV) with 1 × L-malate, at a net charge of q"], "method": {"solvent": "There are two models of the water, both inside a continuum. The fuller one gives each solute 12 explicit outer waters, beyond any that are bound to its centre. The other has no outer waters. The continuum has no hydrogen bonds, and hydrates small or highly charged ions too weakly, so without outer waters a reaction that neutralises charge is often too favourable by many powers of ten.", "structures": "The learned potential OrbMol-v2, with a cheap continuum and corrections from DFT, searched the number of bound waters, the donors, the protons' places, the shape and the conformation. The lowest forms were then relaxed in B3LYP-D4 by PySCF, in C-PCM water with SMD's radii, with def2-SVP on H to F, def2-TZVP on heavier atoms (less the main groups' f functions), and diffuse functions on N, chalcogens and halogens. They were ranked by their free energy in ωB97M-V, the main method, less 8 kJ/mol for each bound water, which is our estimate of its gain from outer waters. The lowest was given outer waters, as were any close second and any likely form with one or two more bound waters, which may last only among outer ones. The lowest of those was then taken, by that method and the potential's vibrations, or by DFT's own where those were in doubt. It's used in every method. The model with no outer waters uses the form from which that cluster was begun, which needn't be its own lowest. Except under its clusters, a species is described below as it is with no outer waters.", "outer_waters": "The learned potential searched about 250 arrangements of the outer waters on that form, and B3LYP-D4 relaxed the whole of the likeliest cluster in which the solute keeps its protons and ligands. Its vibrations are from one-sided differences of DFT's forces, less the potential's estimate of their anharmonic error. A solute X has the chemical potential of X(H₂O)₁₂, less that of (H₂O)₁₂ at a twelfth of the liquid's concentration. One minimum so stands for the liquid's many arrangements. Bound waters may come off as it relaxes, which leaves more than 12 outer ones, and those further ones are subtracted at water's own chemical potential. The solute's conformation isn't searched again among the waters, so it may keep an inner hydrogen bond that they would really open. A free ligand, or an ion with only water's ligands, usually has the mean of two or three independent searches. Any CCSD(T) value with outer waters is ωB97M-V's, plus what CCSD(T) changes in the reaction without them, in which each proton is for this counted as H₃O⁺ less H₂O. There is none if a species has another form among the waters.", "free_energies": "All methods share the terms for nuclear motion: a rigid rotor with B3LYP-D4's unscaled harmonic vibrations, from differences of its forces, with Grimme's free-rotor entropy for modes under about 100 cm⁻¹. Small imaginary wavenumbers, which waters' nearly free turns often give, count as real. The terms include the spin's multiplicity and the symmetry number, which for a complex and its clusters is that of its donors on the nearest ideal polyhedron, halved if it's chiral and its ligand isn't. A linear complex has the whole molecule's, if that is larger. Other forms, conformers and orbital degeneracy aren't counted. Solutes are at 1 mol/L, and water is the pure liquid.", "energies": "Final energies are single points by PySCF, in the def2-TZVPD basis with density fitting, in SMD's continuum of water at 25 °C, with SMD18's radii for Br and I and at least 2 Å for each metal. Elements past Kr have def2's scalar-relativistic core potentials, and there is no other relativity, no spin–orbit coupling and no counterpoise correction. The second continuum is C-PCM, with 1.2 times the van der Waals radii (1.32 Å for H, and at least 2.4 Å for metals) and no surface tensions. The values in a vacuum are on the same structures. There most ions with two or more negative charges don't bind their last electrons, which only the basis holds in. CCSD(T) is a composite estimate of its basis limit in a vacuum, with ωB97M-V's solvation energy added: Hartree–Fock in quadruple zeta, MP2's correlation extrapolated from triple and quadruple zeta (both by PySCF), and Psi4's DLPNO-CCSD(T) less its local MP2 in triple zeta, with its normal cut-offs, but for a tight one on pairs and looser ones on triples. The bases are jun-cc-pV(n+d)Z for H, B to F and Al to Cl, cc-pwCVnZ for the d block, and aug-cc-pwCVnZ less its highest diffuse shell for the heavier p block, with core potentials from Cu on. The d block's outer cores and the heavier p block's d shells are correlated, and other cores are frozen. On 14 small reactions of ours, the local approximation was 0.014 eV (0.6% of their mean size) from canonical CCSD(T) on average, and at most 0.04 eV (3%), and bound every complex a little too weakly.", "water": "With outer waters, a water molecule's chemical potential is the step from (H₂O)₁₂ to (H₂O)₁₃, by the means of about 16 searches of each. Without them, it's that of one molecule in the continuum, at 55.34 mol/L.", "properties": "Charges, spins and Wiberg's bond orders are of ωB97M-V's orbitals in SMD, in intrinsic atomic orbitals that are built on the free atoms' Hartree–Fock orbitals. The frontier levels are that calculation's too, where the lowest empty one is often a diffuse state, and the dipole is about the centre of mass.", "tests": "Of 464 species that were searched again with twice the starts, 13 came out over 14 kJ/mol lower with outer waters, which is 2.5 powers of ten in a constant, and 13 as much higher. The largest fall was 25 kJ/mol. Of 925 searches of outer waters on ions that had several, 1 ended over 25 kJ/mol above their middle one, or the lower of two. Such a stray is left out, but wouldn't be noticed in a complex with a ligand, which nearly always has only one. In 189 reactions with no outer waters, ωB97M-V/def2-QZVPPD was 2.9 kJ/mol from the main method on average (4.2% of their free energies' mean size). In 189 reactions with no outer waters, ωB97M-V by Psi4 was 0.9 kJ/mol from the main method on average (1.3% of their free energies' mean size).", "runs": "The runs below include those on rival forms, whose warnings needn't apply to the forms that are used."}, "results": [{"model": "with 12 outer waters", "equation": "[SiO(OH)₃]⁻ + C₄H₆O₅ ⇌ [Si(C₄H₄O₅)(OH)₃]⁻ + H₂O", "known_error": "We found too few measured constants of this sort to check it. As a rough guide, this is the check of our binding constants. Against 553 binding constants that were measured, or follow from measured constants, ωB97M-V's values with 12 outer waters were 2.5 powers of ten off on average (50% of their mean size), with a mean error of +1.8.", "scatter": "Independent searches of one solute's outer waters scatter by about 6 kJ/mol, which here is a standard deviation of about 1.4 in the value.", "log₁₀ K of exchange": {"ωB97M-V": 4.7, "PBE0-D3(BJ)": 3.6, "r²SCAN-D4": 2.8, "CCSD(T)": 4.9}, "agreement": "The 4 methods agree in sign, and span 2.1, or 45% of ωB97M-V's value. They share the structures and the model of the water, whose errors aren't in that spread."}, {"model": "with no outer waters", "equation": "[SiO(OH)₃]⁻ + C₄H₆O₅ ⇌ [Si(C₄H₄O₅)(OH)₃]⁻ + H₂O", "known_error": "We found too few measured constants of this sort to check it. As a rough guide, this is the check of our binding constants. Against 553 binding constants that were measured, or follow from measured constants, ωB97M-V's values with no outer waters were 9.3 powers of ten off on average (185% of their mean size), with a mean error of +9.3.", "log₁₀ K of exchange": {"ωB97M-V": 9.8, "PBE0-D3(BJ)": 10.0, "r²SCAN-D4": 9.7, "LC-ωPBE-D3(BJ)": 10.6, "CCSD(T)": 9.9}, "agreement": "The 5 methods agree in sign, and span 0.9, or 9% of ωB97M-V's value. They share the structures and the model of the water, whose errors aren't in that spread.", "in_another_continuum": {"ωB97M-V in C-PCM": 12.4}}], "free_energy's_parts_kJ_per_mol": {"ωB97M-V energy in a vacuum": -165.6, "ωB97M-V SMD solvation": 83.7, "B3LYP-D4 nuclear motion, with spin and symmetry": 26.2, "total with no outer waters": -55.8, "ωB97M-V change to the model with outer waters": 28.7, "total with 12 outer waters": -27.1}, "species": [{"species": "[SiO(OH)₃]⁻", "spin": "singlet", "coordination_number": 4, "shape": "tetrahedral", "bonds_to_the_centre": [{"donor": "O", "B3LYP-D4_lengths_Å": [1.571], "ωB97M-V_bond_orders": [1.11]}, {"donor": "OH", "B3LYP-D4_lengths_Å": [1.67, 1.67, 1.68], "ωB97M-V_bond_orders": [0.67, 0.67, 0.66]}], "ωB97M-V_charges_e": {"Si": 1.86, "OH, on average": -0.54, "O": -1.24}, "most_positive_proton": {"on": "O", "ωB97M-V_charge_e": 0.41, "B3LYP-D4_bond_length_Å": 0.968}, "ωB97M-V_levels_eV": {"highest filled": -9.656, "lowest empty": 0.748}, "ωB97M-V_dipole_D": 3.57, "ωB97M-V_SMD_solvation_energy_kJ_per_mol": -329.1, "CCSD_T1_diagnostic": 0.0133, "B3LYP-D4_zero_point_energy_kJ_per_mol": 117.5, "symmetry_number": 3, "searched": {"relaxations by the learned potential": 264, "constitutions ranked by DFT": 7, "forms that DFT began to relax": 6}, "other_forms": [{"form": "[Si(OH)₅]⁻", "spin": "singlet", "shape": "trigonal bipyramidal", "donors": {"OH": 5}, "free_energy_above_it_with_no_outer_waters_kJ_per_mol": {"ωB97M-V": 16.2, "PBE0-D3(BJ)": 18.6, "r²SCAN-D4": 14.7, "LC-ωPBE-D3(BJ)": 17.8}}], "forms_compared_with_outer_waters": {"about": "Each is from its own search, and as DFT left it. Their free energies are by ωB97M-V and the learned potential's vibrations, and are unsure by about 10 kJ/mol. ", "forms": [{"form": "[SiO(OH)₃]⁻", "spin": "singlet", "shape": "tetrahedral", "donors": {"OH": 3, "O": 1}, "free_energy_kJ_per_mol": 0}, {"form": "[Si(OH)₅]⁻", "spin": "singlet", "shape": "trigonal bipyramidal", "donors": {"OH": 5}, "free_energy_kJ_per_mol": 39}]}, "its_clusters_with_outer_waters": [{"hydrogen_bonds_given_to_the_outer_waters": 3, "hydrogen_bonds_taken_from_them": 6, "ωB97M-V_charge_on_them_e": -0.25, "B3LYP-D4_bonds_to_the_centre_Å": {"O": [1.594], "OH": [1.651, 1.658, 1.659]}, "ωB97M-V_chemical_potential_less_that_with_no_outer_waters_kJ_per_mol": -25.1}, {"hydrogen_bonds_given_to_the_outer_waters": 3, "hydrogen_bonds_taken_from_them": 6, "ωB97M-V_charge_on_them_e": -0.25, "B3LYP-D4_bonds_to_the_centre_Å": {"O": [1.597], "OH": [1.651, 1.655, 1.659]}, "ωB97M-V_chemical_potential_less_that_with_no_outer_waters_kJ_per_mol": -25.3}]}, {"species": "C₄H₆O₅", "spin": "singlet", "the_ligands'_movable_protons_are_on": {"alcohol O": 1, "carboxyl O (like atom 4)": 1, "carboxyl O (like atom 2)": 1}, "most_positive_proton": {"on": "O", "ωB97M-V_charge_e": 0.433, "B3LYP-D4_bond_length_Å": 0.977}, "ωB97M-V_most_negative_donor's_charge_e": -0.63, "ωB97M-V_levels_eV": {"highest filled": -10.602, "lowest empty": 0.84}, "ωB97M-V_dipole_D": 5.03, "ωB97M-V_SMD_solvation_energy_kJ_per_mol": -75.2, "CCSD_T1_diagnostic": 0.0148, "B3LYP-D4_zero_point_energy_kJ_per_mol": 286.2, "symmetry_number": 1, "searched": {"relaxations by the learned potential": 220, "constitutions ranked by DFT": 2, "forms that DFT began to relax": 5}, "its_clusters_with_outer_waters": [{"hydrogen_bonds_given_to_the_outer_waters": 3, "hydrogen_bonds_taken_from_them": 4, "ωB97M-V_charge_on_them_e": 0.13, "ωB97M-V_chemical_potential_less_that_with_no_outer_waters_kJ_per_mol": -12.7}, {"hydrogen_bonds_given_to_the_outer_waters": 2, "hydrogen_bonds_taken_from_them": 4, "ωB97M-V_charge_on_them_e": 0.09, "ωB97M-V_chemical_potential_less_that_with_no_outer_waters_kJ_per_mol": -6.0}, {"hydrogen_bonds_given_to_the_outer_waters": 3, "hydrogen_bonds_taken_from_them": 6, "ωB97M-V_charge_on_them_e": 0.03, "ωB97M-V_chemical_potential_less_that_with_no_outer_waters_kJ_per_mol": -4.9}]}, {"species": "[Si(C₄H₄O₅)(OH)₃]⁻", "spin": "singlet", "coordination_number": 5, "shape": "trigonal bipyramidal", "opposite_each_other": ["OH and carboxyl O (like atom 2) of C₄H₄O₅"], "bonds_to_the_centre": [{"donor": "alcohol O of C₄H₄O₅", "B3LYP-D4_lengths_Å": [1.693], "ωB97M-V_bond_orders": [0.65]}, {"donor": "carboxyl O (like atom 2) of C₄H₄O₅", "B3LYP-D4_lengths_Å": [1.895], "ωB97M-V_bond_orders": [0.41]}, {"donor": "OH", "B3LYP-D4_lengths_Å": [1.675, 1.68, 1.724], "ωB97M-V_bond_orders": [0.69, 0.69, 0.61]}], "ωB97M-V_charges_e": {"Si": 1.87, "C₄H₄O₅": -1.24, "OH, on average": -0.54}, "the_ligands'_movable_protons_are_on": {"carboxyl O (like atom 4)": 1}, "most_positive_proton": {"on": "O", "ωB97M-V_charge_e": 0.429, "B3LYP-D4_bond_length_Å": 0.977}, "ωB97M-V_levels_eV": {"highest filled": -10.017, "lowest empty": 0.764}, "ωB97M-V_dipole_D": 9.51, "ωB97M-V_SMD_solvation_energy_kJ_per_mol": -289.9, "CCSD_T1_diagnostic": 0.0145, "B3LYP-D4_zero_point_energy_kJ_per_mol": 347.4, "symmetry_number": 1, "searched": {"relaxations by the learned potential": 264, "constitutions ranked by DFT": 32, "forms that DFT began to relax": 9}, "other_forms": [{"form": "[Si(C₄H₃O₅)(OH)₂]⁻", "spin": "singlet", "shape": "square pyramidal", "donors": {"alcohol O of C₄H₃O₅": 1, "carboxyl O (like atom 4) of C₄H₃O₅": 1, "carboxyl O (like atom 2) of C₄H₃O₅": 1, "OH": 2}, "free_energy_above_it_with_no_outer_waters_kJ_per_mol": {"ωB97M-V": 19.7, "PBE0-D3(BJ)": 18.9, "r²SCAN-D4": 21.3, "LC-ωPBE-D3(BJ)": 17.1}}], "B3LYP-D4_harmonic_wavenumbers_cm⁻¹": "29 42 59 83 131 156 172 229 247 284 322 356 369 382 409 419 435 472 501 515 583 634 642 658 694 701 783 808 825 884 913 930 932 953 989 1069 1153 1155 1225 1252 1314 1343 1388 1399 1419 1697 1749 3047 3059 3121 3694 3814 3816 3826", "B3LYP-D4_atoms_Å": "Si 0.000 0.000 0.000; O 1.030 0.406 1.281; C 0.664 1.430 2.180; C 1.750 2.493 2.280; C 3.028 1.973 2.888; O 3.111 1.014 3.633; O 4.090 2.710 2.547; C -0.656 2.023 1.686; O -1.231 2.953 2.254; O -1.081 1.426 0.625; H 0.478 1.000 3.180; H 1.406 3.313 2.933; H 1.962 2.933 1.294; O 0.007 0.815 -1.464; O -1.319 -0.986 0.333; O 1.061 -1.233 -0.573; H 4.885 2.370 3.000; H 0.548 0.368 -2.131; H -1.163 -1.906 0.079; H 1.466 -1.770 0.122", "its_clusters_with_outer_waters": [{"hydrogen_bonds_given_to_the_outer_waters": 3, "hydrogen_bonds_taken_from_them": 8, "ωB97M-V_charge_on_them_e": -0.2, "B3LYP-D4_bonds_to_the_centre_Å": {"alcohol O of C₄H₄O₅": [1.696], "carboxyl O (like atom 2) of C₄H₄O₅": [1.875], "OH": [1.678, 1.683, 1.724]}, "ωB97M-V_chemical_potential_less_that_with_no_outer_waters_kJ_per_mol": -13.4}], "the_first_cluster's_B3LYP-D4_atoms_Å": "Si 0.000 0.000 0.000; O 1.081 0.636 1.141; C 0.679 1.765 1.898; C 1.839 2.715 2.145; C 2.921 2.065 2.977; O 2.698 1.213 3.832; O 4.135 2.503 2.711; C -0.497 2.387 1.159; O -1.022 3.458 1.476; O -0.908 1.628 0.202; H 0.278 1.426 2.870; H 1.474 3.588 2.712; H 2.262 3.084 1.201; O -0.013 0.360 -1.639; O -1.381 -0.753 0.596; O 0.961 -1.417 -0.205; H 4.831 1.938 3.192; H 0.425 -0.300 -2.196; H -1.388 -1.726 0.465; H 1.424 -1.722 0.618; O -3.115 1.664 3.913; H -2.560 2.359 4.297; H -3.394 2.023 3.032; O 4.789 -1.072 2.048; H 4.476 -0.498 1.293; H 5.441 -1.675 1.659; O -0.892 -3.445 -0.103; H -0.100 -2.905 -0.331; H -1.305 -3.660 -0.953; O 5.919 0.846 3.646; H 5.807 0.608 4.580; H 5.570 0.070 3.134; O 3.067 -1.354 -1.909; H 3.541 -2.197 -1.859; H 2.265 -1.473 -1.338; O 2.214 -2.330 2.051; H 3.119 -1.953 2.087; H 1.738 -1.901 2.804; O -3.784 2.657 1.435; H -2.912 3.077 1.290; H -3.793 1.881 0.820; O -3.777 0.431 -0.220; H -2.992 -0.036 0.143; H -3.455 0.730 -1.101; O 0.959 -1.008 4.131; H 0.025 -0.800 3.882; H 1.448 -0.165 4.044; O 3.748 0.470 0.098; H 3.640 -0.137 -0.669; H 2.839 0.564 0.451; O -1.659 -0.631 3.374; H -1.612 -0.651 2.394; H -2.145 0.201 3.586; O -2.488 1.198 -2.601; H -1.588 0.904 -2.325; H -2.703 0.652 -3.372"}], "run_times": ["a search by a learned potential (OrbMol-v2, with a cheap continuum), with single points by B3LYP-D4 in C-PCM water in PySCF, 2 runs (3 to 11 atoms): 18 to 79 s each on 8 vCPUs (AMD EPYC).", "relaxation of the likeliest forms by B3LYP-D4 in C-PCM water, in PySCF, 2 runs (3 to 11 atoms): 17 to 200 s each on 4 vCPUs (AMD EPYC).", "a search by a learned potential (OrbMol-v2, with a cheap continuum), with single points and forces by B3LYP-D4 in C-PCM water in PySCF (14 atoms): 115 s on 8 vCPUs (AMD EPYC).", "vibrations by B3LYP-D4 in C-PCM water, in PySCF, 3 runs (3 to 11 atoms): 5 to 208 s each on 4 vCPUs (AMD EPYC).", "def2-TZVPD single points in PySCF, in four functionals in SMD water, and in ωB97M-V also in C-PCM and a vacuum, 12 runs (3 to 20 atoms): 11 to 854 s each on 4 vCPUs (AMD EPYC, Intel Xeon).", "a search for forms with more bound waters by a learned potential (OrbMol-v2, with a cheap continuum), with single points by B3LYP-D4 in C-PCM water in PySCF, 2 runs (14 to 23 atoms): 29 to 74 s each on 8 vCPUs (AMD EPYC).", "a search of outer waters by a learned potential (OrbMol-v2, with a cheap continuum), 8 runs (44 to 56 atoms): 556 to 1,204 s each on 32 vCPUs (AMD EPYC, Intel Xeon).", "relaxation with outer waters by B3LYP-D4 in C-PCM water, in PySCF, 8 runs (44 to 56 atoms): 468 to 946 s each on 16 vCPUs (AMD EPYC, Intel Xeon).", "def2-TZVPD single points in PySCF, in three functionals in SMD water, 7 runs (44 to 51 atoms): 587 to 992 s each on 16 vCPUs (AMD EPYC, Intel Xeon).", "vibrations with outer waters by B3LYP-D4 in C-PCM water, in PySCF, 11 runs (44 to 56 atoms): 1,261 to 2,072 s each on 32 vCPUs (AMD EPYC, Intel Xeon).", "a search by a learned potential (OrbMol-v2, with a cheap continuum), with single points by B3LYP-D4 in C-PCM water in PySCF (15 atoms): 135 s on 16 vCPUs (AMD EPYC).", "relaxation of the likeliest forms by B3LYP-D4 in C-PCM water, in PySCF, 2 runs (15 to 23 atoms): 253 to 801 s each on 8 vCPUs (AMD EPYC, Intel Xeon).", "vibrations by B3LYP-D4 in C-PCM water, in PySCF, 3 runs (15 to 20 atoms): 137 to 419 s each on 16 vCPUs (AMD EPYC, Intel Xeon).", "a search by a learned potential (OrbMol-v2, with a cheap continuum), with single points and forces by B3LYP-D4 in C-PCM water in PySCF (26 atoms): 776 s on 16 vCPUs (AMD EPYC).", "def2-TZVPD single points in PySCF, in three functionals in SMD water (56 atoms): 850 s on 32 vCPUs (Intel Xeon)."]}